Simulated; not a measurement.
{"subject": "A step of wet etching: the Si–N bond of Si(OSiH₃)(NH₂)₂–NHSiH₃, attacked in water by water, helped by H₃PO₄, with 3 further water molecules", "context": "The cluster is a free molecule that stands for one site of silicon oxynitride, with no lattice to hold it. The etchant is met in hot phosphoric acid. Clusters and etchants are crossed systematically, so this needn't be a workable etch, and one step's rate isn't a film's etch rate.", "cluster_smiles": "N[Si:1](N)(O[SiH3])[NH:2][SiH3]", "etchant_smiles": "[OH2:3].OP(O)(O)=O", "numbered_atoms": "1 is the centre, 2 leaves it, and 3 or an atom like it attacks. Protons on N, O, S and halogens are free to move, so the names are of the starting forms.", "total_charge": 0, "method": {"search": "A learned potential (OrbMol-v2), with a correction for the solvent that we fitted to DFT, searched at random for the complexes, intermediates and saddles, with protons passing directly or by way of the other molecules. It kept only paths on which the named etchant breaks the named bond, though a water may bind the centre too, and which leave the cluster's other bonds whole. So an attack by another of the molecules, on another bond or on a capping group may be faster. Most of that search ran on a quicker network that we taught to copy the potential, which then refined the lowest. All structures are closed shells, so no path by way of radicals, or of the solid's own electrons and holes, was searched.", "structures_and_vibrations": "B3LYP-D4 in PySCF, in a C-PCM continuum of water with SMD's radii (but at least 2 Å for metals), then converged the lowest candidates, followed each saddle downhill to both its ends by relaxations in short steps, and gave the vibrations, by differences of its forces. Its basis is def2-SVP on H to F, and def2-TZVP on heavier atoms without the main groups' f functions, with diffuse functions on N, chalcogens and halogens. Every structure, vibration and energy here is from DFT or beyond. ", "energies": "Final energies are single points by PySCF, in the def2-TZVPD basis with density fitting, in SMD's continuum of water at 25 °C, with SMD18's radii for Br and I and at least 2 Å for each metal. Elements past Kr have def2's scalar-relativistic core potentials, and there is no other relativity, no spin–orbit coupling and no counterpoise correction. The second continuum is C-PCM, with 1.2 times the van der Waals radii (1.32 Å for H, and at least 2.4 Å for metals) and no surface tensions. The values in a vacuum are on the same structures. There most ions with two or more negative charges don't bind their last electrons, which only the basis holds in. CCSD(T) is a composite estimate of its basis limit in a vacuum, with ωB97M-V's solvation energy added: Hartree–Fock in quadruple zeta, MP2's correlation extrapolated from triple and quadruple zeta (both by PySCF), and Psi4's DLPNO-CCSD(T) less its local MP2 in triple zeta, with its normal cut-offs, but for a tight one on pairs and looser ones on triples. The bases are jun-cc-pV(n+d)Z for H, B to F and Al to Cl, cc-pwCVnZ for the d block, and aug-cc-pwCVnZ less its highest diffuse shell for the heavier p block, with core potentials from Cu on. The d block's outer cores and the heavier p block's d shells are correlated, and other cores are frozen. On 14 small reactions of ours, the local approximation was 0.014 eV (0.6% of their mean size) from canonical CCSD(T) on average, and at most 0.04 eV (3%), and bound every complex a little too weakly.", "charges_and_bond_orders": "Charges, Wiberg's bond orders (both in intrinsic atomic orbitals) and frontier levels are ωB97M-V's in SMD. Atoms are numbered by their lines in that point's own structure, and angles are in degrees.", "free_energies": "A free energy adds to each method's energy the zero-point and thermal terms of a rigid rotor and harmonic oscillator, with Grimme's free-rotor entropy for soft modes, at 1 mol/L. Each state is the lowest arrangement that was found for it, with no symmetry number or entropy of conformers, so values are for one bond. Changes of conformer and of hydrogen bonds, the moves of protons away from an intermediate's centre or within the reactants' and products' complexes, and a metal's uptake of water are all taken to be fast.", "barriers_and_rates": "The barrier is the largest rise in free energy along the path, from the separate reactants, their complex, or any intermediate that is reached before that rise's top. B3LYP-D4, with estimated thermal terms, judges which minima off the path are so reached. But where such a minimum seemed deep enough to raise the barrier, and its way in lay within about 30 kJ/mol of that top, ωB97M-V at 25 °C settles it for all methods. Every method's barrier is along the path that is lowest by ωB97M-V, which needn't be its own lowest. Rates are Eyring's, with no tunnelling or recrossing. The continuum is that of pure water at 25 °C at every temperature, which is a rough stand-in for a hot or concentrated bath, and its own entropy is counted in the energy. Bringing molecules together costs a gas's entropy here, so a barrier from the separate reactants probably grows too fast with temperature, by roughly 15 kJ/mol in 100 K, and these rates give no reliable activation energy. One sort of minimum off the path doesn't count towards the barrier: one with another of the molecules on its centre, if breaking the named bond from there was found to be clearly easier than returning to the path."}, "known_errors": "These calculations missed their check against measurements, in every method. On 31 measured rates of molecules in water, ωB97M-V's barriers are 13 kJ/mol (17%) off on average, which is over a hundredfold in rate. It orders 49 of 53 clearly different pairs of molecules' rates rightly, but its differences are about as far off as the measured ones are large. Against 19 etch rates of Si, Ge and their compounds, each taken as one site's barrier, it's 27 kJ/mol (30%) off, and orders only 16 of 21 clear pairs rightly, so it doesn't predict selectivities. Its 22 activation energies are 30 kJ/mol (51%) too low on average. No molecule tested an oxidation, fluoride's attack on Si, or any bond of Si or Ge but Si–O, and nothing tested HfO₂, ZrO₂, a low-k film or any III–V compound but AlN. For Si–N bonds, ωB97M-V's barriers are 38 kJ/mol (40%) too low on average against six etch rates of silicon nitride, and they wrongly make it faster than silica in dilute HF. Water's own path also runs in such a bath, so a barrier above water's doesn't mean that this etchant slows the step. In our own tests, three new searches in place of the one, with an earlier and less thorough way of following them up, moved 102 barriers by 4 kJ/mol (6%) on average, 13 of them by over 10, and by at most 26. Converging and vibrating the structures again in a triple-zeta basis on every atom moved 21 smaller cases' barriers by 1.2 kJ/mol (1.4%) on average, and by at most 4. The forces leave out the grid's response. Adding it, on a finer grid, moved 34 structures' free energies by 0.3 kJ/mol on average (0.4% of a typical barrier), and by at most 3.", "separate_reactants": {"about": "The zero of every level is the cluster alone at 1 mol/L, and the etchant together with its waters at 1 mol/L, each in the continuum.", "cluster": {"centre": "Si2", "centre's_charge": 1.8, "centre's_neighbours": [{"atoms": "Si2–N4", "group": "NH(Si), which leaves", "length_ang": 1.722, "bond_order": 0.75, "charge": -1.2, "hydrogen_bonds_accepted": 0}, {"atoms": "Si2–N1", "group": "NH₂", "length_ang": 1.71, "bond_order": 0.82, "charge": -1.06, "hydrogen_bonds_accepted": 0, "angle_from_the_leaving_atom": 120}, {"atoms": "Si2–N3", "group": "NH₂", "length_ang": 1.702, "bond_order": 0.84, "charge": -1.05, "hydrogen_bonds_accepted": 0, "angle_from_the_leaving_atom": 108}, {"atoms": "Si2–O6", "group": "O(Si)", "length_ang": 1.654, "bond_order": 0.67, "charge": -1.02, "hydrogen_bonds_accepted": 0, "angle_from_the_leaving_atom": 101}], "highest_filled_eV": -9.398, "lowest_empty_eV": 0.854}, "etchant_with_its_waters": {"molecules": "H₃PO₄ + 4 H₂O", "highest_filled_eV": -11.133}}, "mechanism": "associative: the centre takes a new group, and the bond breaks afterwards", "lowest_path_found": [{"point": "the reactants' complex", "molecules": "Si₃H₁₂N₃O⁺ + H₂PO₄⁻ + 4 H₂O", "free_energy_at_25_C_kJ_per_mol": {"ωB97M-V": 4.4, "PBE0-D3(BJ)": -7.1, "r²SCAN-D4": -3.6, "LC-ωPBE-D3(BJ)": -1.0, "ωB97M-V in C-PCM": 9.7}, "energy_without_thermal_terms_by_ωB97M-V_kJ_per_mol": -70.4, "centre": "Si2", "centre's_charge": 1.84, "centre's_neighbours": [{"atoms": "Si2–N6", "group": "NH(Si), which leaves", "length_ang": 1.69, "bond_order": 0.85, "charge": -1.19, "hydrogen_bonds_accepted": 0}, {"atoms": "Si2–N1", "group": "NH₂", "length_ang": 1.707, "bond_order": 0.82, "charge": -1.02, "hydrogen_bonds_accepted": 1, "angle_from_the_leaving_atom": 110}, {"atoms": "Si2–N3", "group": "NH₃", "length_ang": 1.818, "bond_order": 0.57, "charge": -0.81, "hydrogen_bonds_accepted": 0, "angle_from_the_leaving_atom": 111}, {"atoms": "Si2–O4", "group": "O(Si)", "length_ang": 1.617, "bond_order": 0.77, "charge": -1.0, "hydrogen_bonds_accepted": 0, "angle_from_the_leaving_atom": 111}]}, {"point": "held point 1", "what": "No clearly lower saddle was found for this part, in which Si2–O13 forms. So B3LYP-D4 held that bond at a series of lengths, and relaxed each structure from its neighbour, starting from an arrangement that the learned potential had searched for. This is that scan's highest point.", "scan's_lengths_ang": [1.84, 1.98, 2.14, 2.31, 2.47, 2.63], "scan's_B3LYP-D4_energies_above_a_minimum_with_the_bond_whole_kJ_per_mol": [12.8, 14.0, 19.0, 22.6, 23.8, 23.9], "free_energy_at_25_C_kJ_per_mol": {"ωB97M-V": 12.6, "PBE0-D3(BJ)": 6.1, "r²SCAN-D4": 7.2, "LC-ωPBE-D3(BJ)": 10.3, "ωB97M-V in C-PCM": 14.4}, "energy_without_thermal_terms_by_ωB97M-V_kJ_per_mol": -68.7, "centre": "Si2", "centre's_charge": 1.82, "centre's_neighbours": [{"atoms": "Si2–N6", "group": "NH(Si), which leaves", "length_ang": 1.697, "bond_order": 0.83, "charge": -1.18, "hydrogen_bonds_accepted": 0}, {"atoms": "Si2–N1", "group": "NH₃", "length_ang": 1.827, "bond_order": 0.57, "charge": -0.8, "hydrogen_bonds_accepted": 0, "angle_from_the_leaving_atom": 110}, {"atoms": "Si2–N3", "group": "NH₂", "length_ang": 1.716, "bond_order": 0.8, "charge": -1.0, "hydrogen_bonds_accepted": 1, "angle_from_the_leaving_atom": 124}, {"atoms": "Si2–O4", "group": "O(Si)", "length_ang": 1.641, "bond_order": 0.72, "charge": -1.01, "hydrogen_bonds_accepted": 0, "angle_from_the_leaving_atom": 105}, {"atoms": "Si2–O13", "group": "O(P)", "length_ang": 2.63, "bond_order": 0.1, "charge": -1.05, "hydrogen_bonds_accepted": 0, "angle_from_the_leaving_atom": 76}]}, {"point": "intermediate 1", "what": "an adduct", "molecules": "Si₃H₁₄PN₃O₅ + 4 H₂O", "free_energy_at_25_C_kJ_per_mol": {"ωB97M-V": -19.4, "PBE0-D3(BJ)": -23.0, "r²SCAN-D4": -24.0, "LC-ωPBE-D3(BJ)": -25.3, "ωB97M-V in C-PCM": -14.9}, "energy_without_thermal_terms_by_ωB97M-V_kJ_per_mol": -104.9, "centre": "Si2", "centre's_charge": 1.75, "centre's_neighbours": [{"atoms": "Si2–N6", "group": "NH(Si), which leaves", "length_ang": 1.727, "bond_order": 0.78, "charge": -1.17, "hydrogen_bonds_accepted": 0}, {"atoms": "Si2–N1", "group": "NH₃", "length_ang": 1.991, "bond_order": 0.43, "charge": -0.77, "hydrogen_bonds_accepted": 0, "angle_from_the_leaving_atom": 90}, {"atoms": "Si2–N3", "group": "NH₂", "length_ang": 1.744, "bond_order": 0.76, "charge": -0.99, "hydrogen_bonds_accepted": 1, "angle_from_the_leaving_atom": 127}, {"atoms": "Si2–O4", "group": "O(Si)", "length_ang": 1.666, "bond_order": 0.66, "charge": -1.02, "hydrogen_bonds_accepted": 0, "angle_from_the_leaving_atom": 119}, {"atoms": "Si2–O13", "group": "O(P)", "length_ang": 1.813, "bond_order": 0.47, "charge": -0.96, "hydrogen_bonds_accepted": 0, "angle_from_the_leaving_atom": 88}]}, {"point": "saddle 1", "what": "Between the two ends of its descents, H29 moves from O14 to O8 and H36 moves from O8 to N3.", "unstable_mode_per_cm": "419i", "that_mode_mostly_changes": ["O14–H29", "O8–H29", "N3–H36"], "free_energy_at_25_C_kJ_per_mol": {"ωB97M-V": -7.5, "PBE0-D3(BJ)": -19.4, "r²SCAN-D4": -23.2, "LC-ωPBE-D3(BJ)": -20.9, "ωB97M-V in C-PCM": 10.9}, "energy_without_thermal_terms_by_ωB97M-V_kJ_per_mol": -84.3, "centre": "Si2", "centre's_charge": 1.77, "centre's_neighbours": [{"atoms": "Si2–N6", "group": "NH(Si), which leaves", "length_ang": 1.723, "bond_order": 0.79, "charge": -1.17, "hydrogen_bonds_accepted": 0}, {"atoms": "Si2–N1", "group": "NH₃", "length_ang": 2.034, "bond_order": 0.4, "charge": -0.77, "hydrogen_bonds_accepted": 0, "angle_from_the_leaving_atom": 89}, {"atoms": "Si2–N3", "group": "NH₂", "length_ang": 1.769, "bond_order": 0.7, "charge": -0.95, "hydrogen_bonds_accepted": 1, "angle_from_the_leaving_atom": 127}, {"atoms": "Si2–O4", "group": "O(Si)", "length_ang": 1.663, "bond_order": 0.67, "charge": -1.02, "hydrogen_bonds_accepted": 0, "angle_from_the_leaving_atom": 121}, {"atoms": "Si2–O13", "group": "O(P)", "length_ang": 1.762, "bond_order": 0.52, "charge": -0.98, "hydrogen_bonds_accepted": 0, "angle_from_the_leaving_atom": 89}], "other_changing_bonds": [{"atoms": "N3–H36", "length_ang": 1.507, "bond_order": 0.26}, {"atoms": "O8–H29", "length_ang": 1.131, "bond_order": 0.5}, {"atoms": "O8–H36", "length_ang": 1.081, "bond_order": 0.58}, {"atoms": "O14–H29", "length_ang": 1.304, "bond_order": 0.34}]}, {"point": "intermediate 2", "what": "an adduct", "molecules": "Si₃H₁₄PN₃O₅ + 4 H₂O", "free_energy_at_25_C_kJ_per_mol": {"ωB97M-V": -49.8, "PBE0-D3(BJ)": -54.4, "r²SCAN-D4": -54.7, "LC-ωPBE-D3(BJ)": -58.4, "ωB97M-V in C-PCM": -38.0}, "energy_without_thermal_terms_by_ωB97M-V_kJ_per_mol": -133.5, "centre": "Si2", "centre's_charge": 1.8, "centre's_neighbours": [{"atoms": "Si2–N6", "group": "NH(Si), which leaves", "length_ang": 1.722, "bond_order": 0.81, "charge": -1.17, "hydrogen_bonds_accepted": 0}, {"atoms": "Si2–N1", "group": "NH₃", "length_ang": 1.963, "bond_order": 0.45, "charge": -0.76, "hydrogen_bonds_accepted": 0, "angle_from_the_leaving_atom": 92}, {"atoms": "Si2–N3", "group": "NH₃", "length_ang": 1.947, "bond_order": 0.47, "charge": -0.76, "hydrogen_bonds_accepted": 0, "angle_from_the_leaving_atom": 90}, {"atoms": "Si2–O4", "group": "O(Si)", "length_ang": 1.645, "bond_order": 0.69, "charge": -1.01, "hydrogen_bonds_accepted": 0, "angle_from_the_leaving_atom": 122}, {"atoms": "Si2–O13", "group": "O(P)", "length_ang": 1.671, "bond_order": 0.65, "charge": -0.99, "hydrogen_bonds_accepted": 0, "angle_from_the_leaving_atom": 119}]}, {"point": "saddle 2", "what": "Between the two ends of its descents, Si2–O16 forms.", "unstable_mode_per_cm": "119i", "that_mode_mostly_changes": ["Si2–O16"], "free_energy_at_25_C_kJ_per_mol": {"ωB97M-V": -5.5, "PBE0-D3(BJ)": -4.6, "r²SCAN-D4": -6.6, "LC-ωPBE-D3(BJ)": -11.2, "ωB97M-V in C-PCM": 6.1}, "energy_without_thermal_terms_by_ωB97M-V_kJ_per_mol": -98.1, "centre": "Si2", "centre's_charge": 1.78, "centre's_neighbours": [{"atoms": "Si2–N6", "group": "NH(Si), which leaves", "length_ang": 1.751, "bond_order": 0.74, "charge": -1.18, "hydrogen_bonds_accepted": 0}, {"atoms": "Si2–N1", "group": "NH₃", "length_ang": 1.927, "bond_order": 0.48, "charge": -0.75, "hydrogen_bonds_accepted": 0, "angle_from_the_leaving_atom": 91}, {"atoms": "Si2–N3", "group": "NH₃", "length_ang": 1.954, "bond_order": 0.46, "charge": -0.76, "hydrogen_bonds_accepted": 0, "angle_from_the_leaving_atom": 90}, {"atoms": "Si2–O4", "group": "O(Si)", "length_ang": 1.664, "bond_order": 0.67, "charge": -1.02, "hydrogen_bonds_accepted": 0, "angle_from_the_leaving_atom": 104}, {"atoms": "Si2–O13", "group": "O(P)", "length_ang": 1.7, "bond_order": 0.62, "charge": -0.98, "hydrogen_bonds_accepted": 0, "angle_from_the_leaving_atom": 154}, {"atoms": "Si2–O16", "group": "OH₂", "length_ang": 2.657, "bond_order": 0.11, "charge": -0.79, "hydrogen_bonds_accepted": 0, "angle_from_the_leaving_atom": 77}]}, {"point": "intermediate 3", "what": "an adduct", "molecules": "Si₃H₁₆PN₃O₆ + 3 H₂O", "free_energy_at_25_C_kJ_per_mol": {"ωB97M-V": -36.8, "PBE0-D3(BJ)": -39.9, "r²SCAN-D4": -43.4, "LC-ωPBE-D3(BJ)": -48.9, "ωB97M-V in C-PCM": -29.6}, "energy_without_thermal_terms_by_ωB97M-V_kJ_per_mol": -131.3, "centre": "Si2", "centre's_charge": 1.74, "centre's_neighbours": [{"atoms": "Si2–N6", "group": "NH(Si), which leaves", "length_ang": 1.78, "bond_order": 0.66, "charge": -1.19, "hydrogen_bonds_accepted": 0}, {"atoms": "Si2–N1", "group": "NH₃", "length_ang": 1.943, "bond_order": 0.47, "charge": -0.75, "hydrogen_bonds_accepted": 0, "angle_from_the_leaving_atom": 93}, {"atoms": "Si2–N3", "group": "NH₃", "length_ang": 1.956, "bond_order": 0.45, "charge": -0.74, "hydrogen_bonds_accepted": 0, "angle_from_the_leaving_atom": 92}, {"atoms": "Si2–O4", "group": "O(Si)", "length_ang": 1.716, "bond_order": 0.58, "charge": -1.02, "hydrogen_bonds_accepted": 0, "angle_from_the_leaving_atom": 91}, {"atoms": "Si2–O9", "group": "O(P)", "length_ang": 1.792, "bond_order": 0.52, "charge": -0.98, "hydrogen_bonds_accepted": 0, "angle_from_the_leaving_atom": 177}, {"atoms": "Si2–O15", "group": "OH₂", "length_ang": 1.871, "bond_order": 0.44, "charge": -0.72, "hydrogen_bonds_accepted": 0, "angle_from_the_leaving_atom": 89}]}, {"point": "saddle 3", "what": "Between the two ends of its descents, H28 moves from O16 to O11.", "unstable_mode_per_cm": "722i", "that_mode_mostly_changes": ["O11–H28", "O16–H28"], "free_energy_at_25_C_kJ_per_mol": {"ωB97M-V": -40.1, "PBE0-D3(BJ)": -45.6, "r²SCAN-D4": -53.3, "LC-ωPBE-D3(BJ)": -54.5, "ωB97M-V in C-PCM": -29.5}, "energy_without_thermal_terms_by_ωB97M-V_kJ_per_mol": -130.5, "note": "By ωB97M-V, with the thermal terms, it lies under a neighbouring minimum, and so is no barrier from that side.", "centre": "Si2", "centre's_charge": 1.73, "centre's_neighbours": [{"atoms": "Si2–N6", "group": "NH(Si), which leaves", "length_ang": 1.809, "bond_order": 0.64, "charge": -1.15, "hydrogen_bonds_accepted": 1}, {"atoms": "Si2–N1", "group": "NH₃", "length_ang": 1.977, "bond_order": 0.44, "charge": -0.75, "hydrogen_bonds_accepted": 0, "angle_from_the_leaving_atom": 92}, {"atoms": "Si2–N3", "group": "NH₃", "length_ang": 1.999, "bond_order": 0.44, "charge": -0.74, "hydrogen_bonds_accepted": 0, "angle_from_the_leaving_atom": 175}, {"atoms": "Si2–O4", "group": "O(Si)", "length_ang": 1.716, "bond_order": 0.6, "charge": -1.03, "hydrogen_bonds_accepted": 0, "angle_from_the_leaving_atom": 95}, {"atoms": "Si2–O13", "group": "O(P)", "length_ang": 1.787, "bond_order": 0.52, "charge": -0.98, "hydrogen_bonds_accepted": 0, "angle_from_the_leaving_atom": 98}, {"atoms": "Si2–O16", "group": "OH₂", "length_ang": 1.815, "bond_order": 0.49, "charge": -0.78, "hydrogen_bonds_accepted": 0, "angle_from_the_leaving_atom": 89}], "other_changing_bonds": [{"atoms": "O11–H28", "length_ang": 1.225, "bond_order": 0.4}, {"atoms": "O16–H28", "length_ang": 1.19, "bond_order": 0.43}]}, {"point": "intermediate 4", "what": "an adduct", "molecules": "Si₃H₁₆PN₃O₆ + 3 H₂O", "free_energy_at_25_C_kJ_per_mol": {"ωB97M-V": -44.7, "PBE0-D3(BJ)": -46.2, "r²SCAN-D4": -52.4, "LC-ωPBE-D3(BJ)": -55.7, "ωB97M-V in C-PCM": -38.7}, "energy_without_thermal_terms_by_ωB97M-V_kJ_per_mol": -140.8, "centre": "Si2", "centre's_charge": 1.73, "centre's_neighbours": [{"atoms": "Si2–N6", "group": "NH(Si), which leaves", "length_ang": 1.812, "bond_order": 0.63, "charge": -1.15, "hydrogen_bonds_accepted": 1}, {"atoms": "Si2–N1", "group": "NH₃", "length_ang": 1.987, "bond_order": 0.43, "charge": -0.75, "hydrogen_bonds_accepted": 0, "angle_from_the_leaving_atom": 93}, {"atoms": "Si2–N3", "group": "NH₃", "length_ang": 2.005, "bond_order": 0.43, "charge": -0.74, "hydrogen_bonds_accepted": 0, "angle_from_the_leaving_atom": 177}, {"atoms": "Si2–O4", "group": "O(Si)", "length_ang": 1.727, "bond_order": 0.58, "charge": -1.03, "hydrogen_bonds_accepted": 0, "angle_from_the_leaving_atom": 94}, {"atoms": "Si2–O13", "group": "O(P)", "length_ang": 1.82, "bond_order": 0.48, "charge": -0.97, "hydrogen_bonds_accepted": 0, "angle_from_the_leaving_atom": 97}, {"atoms": "Si2–O16", "group": "OH", "length_ang": 1.752, "bond_order": 0.57, "charge": -0.87, "hydrogen_bonds_accepted": 1, "angle_from_the_leaving_atom": 89}]}, {"point": "saddle 4", "what": "Between the two ends of its descents, Si2–O13 breaks.", "unstable_mode_per_cm": "33i", "that_mode_mostly_changes": ["Si2–O13"], "free_energy_at_25_C_kJ_per_mol": {"ωB97M-V": -21.0, "PBE0-D3(BJ)": -19.5, "r²SCAN-D4": -24.4, "LC-ωPBE-D3(BJ)": -25.8, "ωB97M-V in C-PCM": -14.6}, "energy_without_thermal_terms_by_ωB97M-V_kJ_per_mol": -110.8, "centre": "Si2", "centre's_charge": 1.79, "centre's_neighbours": [{"atoms": "Si2–N6", "group": "NH(Si), which leaves", "length_ang": 1.726, "bond_order": 0.74, "charge": -1.2, "hydrogen_bonds_accepted": 0}, {"atoms": "Si2–N1", "group": "NH₃", "length_ang": 1.943, "bond_order": 0.46, "charge": -0.75, "hydrogen_bonds_accepted": 0, "angle_from_the_leaving_atom": 100}, {"atoms": "Si2–N3", "group": "NH₃", "length_ang": 1.945, "bond_order": 0.46, "charge": -0.76, "hydrogen_bonds_accepted": 0, "angle_from_the_leaving_atom": 101}, {"atoms": "Si2–O4", "group": "O(Si)", "length_ang": 1.672, "bond_order": 0.67, "charge": -1.01, "hydrogen_bonds_accepted": 0, "angle_from_the_leaving_atom": 104}, {"atoms": "Si2–O13", "group": "O(P)", "length_ang": 2.792, "bond_order": 0.07, "charge": -1.07, "hydrogen_bonds_accepted": 0, "angle_from_the_leaving_atom": 172}, {"atoms": "Si2–O16", "group": "OH", "length_ang": 1.695, "bond_order": 0.67, "charge": -0.88, "hydrogen_bonds_accepted": 1, "angle_from_the_leaving_atom": 103}]}, {"point": "intermediate 5", "what": "an adduct", "molecules": "Si₃H₁₄N₃O₂⁺ + H₂PO₄⁻ + 3 H₂O", "free_energy_at_25_C_kJ_per_mol": {"ωB97M-V": -44.1, "PBE0-D3(BJ)": -49.4, "r²SCAN-D4": -54.5, "LC-ωPBE-D3(BJ)": -51.8, "ωB97M-V in C-PCM": -32.5}, "energy_without_thermal_terms_by_ωB97M-V_kJ_per_mol": -131.9, "centre": "Si2", "centre's_charge": 1.79, "centre's_neighbours": [{"atoms": "Si2–N6", "group": "NH(Si), which leaves", "length_ang": 1.726, "bond_order": 0.79, "charge": -1.18, "hydrogen_bonds_accepted": 0}, {"atoms": "Si2–N1", "group": "NH₃", "length_ang": 1.993, "bond_order": 0.42, "charge": -0.76, "hydrogen_bonds_accepted": 0, "angle_from_the_leaving_atom": 92}, {"atoms": "Si2–N3", "group": "NH₃", "length_ang": 1.942, "bond_order": 0.47, "charge": -0.77, "hydrogen_bonds_accepted": 0, "angle_from_the_leaving_atom": 92}, {"atoms": "Si2–O4", "group": "O(Si)", "length_ang": 1.645, "bond_order": 0.68, "charge": -1.02, "hydrogen_bonds_accepted": 0, "angle_from_the_leaving_atom": 119}, {"atoms": "Si2–O15", "group": "OH", "length_ang": 1.66, "bond_order": 0.72, "charge": -0.9, "hydrogen_bonds_accepted": 1, "angle_from_the_leaving_atom": 122}]}, {"point": "saddle 5", "what": "Between the two ends of its descents, H24 moves from O14 to N6 and H37 moves from O9 to O14.", "unstable_mode_per_cm": "986i", "that_mode_mostly_changes": ["N6–H24", "O14–H24"], "free_energy_at_25_C_kJ_per_mol": {"ωB97M-V": 1.2, "PBE0-D3(BJ)": -16.7, "r²SCAN-D4": -22.2, "LC-ωPBE-D3(BJ)": -13.8, "ωB97M-V in C-PCM": 18.0}, "energy_without_thermal_terms_by_ωB97M-V_kJ_per_mol": -84.0, "centre": "Si2", "centre's_charge": 1.8, "centre's_neighbours": [{"atoms": "Si2–N6", "group": "NH(Si), which leaves", "length_ang": 1.801, "bond_order": 0.62, "charge": -1.07, "hydrogen_bonds_accepted": 1}, {"atoms": "Si2–N1", "group": "NH₃", "length_ang": 1.964, "bond_order": 0.45, "charge": -0.76, "hydrogen_bonds_accepted": 0, "angle_from_the_leaving_atom": 90}, {"atoms": "Si2–N3", "group": "NH₃", "length_ang": 1.948, "bond_order": 0.47, "charge": -0.76, "hydrogen_bonds_accepted": 0, "angle_from_the_leaving_atom": 91}, {"atoms": "Si2–O4", "group": "O(Si)", "length_ang": 1.641, "bond_order": 0.7, "charge": -1.01, "hydrogen_bonds_accepted": 0, "angle_from_the_leaving_atom": 113}, {"atoms": "Si2–O15", "group": "OH", "length_ang": 1.63, "bond_order": 0.82, "charge": -0.93, "hydrogen_bonds_accepted": 0, "angle_from_the_leaving_atom": 120}], "other_changing_bonds": [{"atoms": "N6–H24", "length_ang": 1.298, "bond_order": 0.42}, {"atoms": "O9–H37", "length_ang": 1.528, "bond_order": 0.19}, {"atoms": "O14–H24", "length_ang": 1.223, "bond_order": 0.42}, {"atoms": "O14–H37", "length_ang": 1.028, "bond_order": 0.65}]}, {"point": "intermediate 6", "what": "an adduct", "molecules": "Si₃H₁₅N₃O₂²⁺ + HPO₄²⁻ + 3 H₂O", "free_energy_at_25_C_kJ_per_mol": {"ωB97M-V": -6.0, "PBE0-D3(BJ)": -19.0, "r²SCAN-D4": -21.5, "LC-ωPBE-D3(BJ)": -19.2, "ωB97M-V in C-PCM": 11.5}, "energy_without_thermal_terms_by_ωB97M-V_kJ_per_mol": -99.2, "centre": "Si2", "centre's_charge": 1.81, "centre's_neighbours": [{"atoms": "Si2–N6", "group": "NH₂(Si), which leaves", "length_ang": 1.839, "bond_order": 0.56, "charge": -0.98, "hydrogen_bonds_accepted": 0}, {"atoms": "Si2–N1", "group": "NH₃", "length_ang": 1.955, "bond_order": 0.46, "charge": -0.76, "hydrogen_bonds_accepted": 0, "angle_from_the_leaving_atom": 89}, {"atoms": "Si2–N3", "group": "NH₃", "length_ang": 1.937, "bond_order": 0.48, "charge": -0.77, "hydrogen_bonds_accepted": 0, "angle_from_the_leaving_atom": 90}, {"atoms": "Si2–O4", "group": "O(Si)", "length_ang": 1.633, "bond_order": 0.71, "charge": -1.01, "hydrogen_bonds_accepted": 0, "angle_from_the_leaving_atom": 112}, {"atoms": "Si2–O15", "group": "OH", "length_ang": 1.621, "bond_order": 0.84, "charge": -0.93, "hydrogen_bonds_accepted": 0, "angle_from_the_leaving_atom": 120}]}, {"point": "saddle 6", "what": "Between the two ends of its descents, H37 moves from O16 to O12.", "unstable_mode_per_cm": "652i", "that_mode_mostly_changes": ["O16–H37", "O12–H37"], "free_energy_at_25_C_kJ_per_mol": {"ωB97M-V": -3.7, "PBE0-D3(BJ)": -16.3, "r²SCAN-D4": -22.9, "LC-ωPBE-D3(BJ)": -17.7, "ωB97M-V in C-PCM": 14.7}, "energy_without_thermal_terms_by_ωB97M-V_kJ_per_mol": -89.3, "centre": "Si2", "centre's_charge": 1.8, "centre's_neighbours": [{"atoms": "Si2–N6", "group": "NH₂(Si), which leaves", "length_ang": 1.963, "bond_order": 0.46, "charge": -0.94, "hydrogen_bonds_accepted": 0}, {"atoms": "Si2–N1", "group": "NH₃", "length_ang": 1.847, "bond_order": 0.56, "charge": -0.8, "hydrogen_bonds_accepted": 0, "angle_from_the_leaving_atom": 91}, {"atoms": "Si2–N3", "group": "NH₃", "length_ang": 1.983, "bond_order": 0.44, "charge": -0.76, "hydrogen_bonds_accepted": 0, "angle_from_the_leaving_atom": 174}, {"atoms": "Si2–O4", "group": "O(Si)", "length_ang": 1.639, "bond_order": 0.71, "charge": -1.01, "hydrogen_bonds_accepted": 0, "angle_from_the_leaving_atom": 88}, {"atoms": "Si2–O16", "group": "O", "length_ang": 1.602, "bond_order": 0.91, "charge": -0.99, "hydrogen_bonds_accepted": 2, "angle_from_the_leaving_atom": 94}], "other_changing_bonds": [{"atoms": "O12–H37", "length_ang": 1.176, "bond_order": 0.46}, {"atoms": "O16–H37", "length_ang": 1.24, "bond_order": 0.38}]}, {"point": "intermediate 7", "what": "an adduct", "molecules": "Si₃H₁₄N₃O₂⁺ + H₂PO₄⁻ + 3 H₂O", "free_energy_at_25_C_kJ_per_mol": {"ωB97M-V": -4.3, "PBE0-D3(BJ)": -14.2, "r²SCAN-D4": -19.6, "LC-ωPBE-D3(BJ)": -16.4, "ωB97M-V in C-PCM": 13.1}, "energy_without_thermal_terms_by_ωB97M-V_kJ_per_mol": -97.7, "centre": "Si2", "centre's_charge": 1.79, "centre's_neighbours": [{"atoms": "Si2–N6", "group": "NH₂(Si), which leaves", "length_ang": 1.975, "bond_order": 0.44, "charge": -0.94, "hydrogen_bonds_accepted": 0}, {"atoms": "Si2–N1", "group": "NH₃", "length_ang": 1.854, "bond_order": 0.55, "charge": -0.8, "hydrogen_bonds_accepted": 0, "angle_from_the_leaving_atom": 90}, {"atoms": "Si2–N3", "group": "NH₃", "length_ang": 1.99, "bond_order": 0.43, "charge": -0.76, "hydrogen_bonds_accepted": 0, "angle_from_the_leaving_atom": 174}, {"atoms": "Si2–O4", "group": "O(Si)", "length_ang": 1.638, "bond_order": 0.71, "charge": -1.01, "hydrogen_bonds_accepted": 0, "angle_from_the_leaving_atom": 91}, {"atoms": "Si2–O16", "group": "O", "length_ang": 1.591, "bond_order": 0.95, "charge": -1.05, "hydrogen_bonds_accepted": 2, "angle_from_the_leaving_atom": 93}]}, {"point": "saddle 7", "what": "Between the two ends of its descents, Si2–N6 breaks.", "unstable_mode_per_cm": "168i", "that_mode_mostly_changes": ["Si2–N6"], "free_energy_at_25_C_kJ_per_mol": {"ωB97M-V": 12.6, "PBE0-D3(BJ)": 6.0, "r²SCAN-D4": 0.4, "LC-ωPBE-D3(BJ)": 6.7, "ωB97M-V in C-PCM": 29.2}, "energy_without_thermal_terms_by_ωB97M-V_kJ_per_mol": -72.8, "centre": "Si2", "centre's_charge": 1.82, "centre's_neighbours": [{"atoms": "Si2–N6", "group": "NH₂(Si), which leaves", "length_ang": 2.491, "bond_order": 0.19, "charge": -0.98, "hydrogen_bonds_accepted": 0}, {"atoms": "Si2–N1", "group": "NH₃", "length_ang": 1.846, "bond_order": 0.55, "charge": -0.79, "hydrogen_bonds_accepted": 0, "angle_from_the_leaving_atom": 78}, {"atoms": "Si2–N3", "group": "NH₃", "length_ang": 1.877, "bond_order": 0.51, "charge": -0.79, "hydrogen_bonds_accepted": 0, "angle_from_the_leaving_atom": 171}, {"atoms": "Si2–O4", "group": "O(Si)", "length_ang": 1.614, "bond_order": 0.74, "charge": -1.0, "hydrogen_bonds_accepted": 0, "angle_from_the_leaving_atom": 84}, {"atoms": "Si2–O16", "group": "O", "length_ang": 1.56, "bond_order": 1.07, "charge": -1.07, "hydrogen_bonds_accepted": 1, "angle_from_the_leaving_atom": 86}]}, {"point": "the products' complex", "molecules": "Si₂H₁₁N₂O₃⁺ + HPO₄²⁻ + SiH₆N⁺ + 2 H₂O", "free_energy_at_25_C_kJ_per_mol": {"ωB97M-V": -68.7, "PBE0-D3(BJ)": -75.5, "r²SCAN-D4": -82.9, "LC-ωPBE-D3(BJ)": -78.9, "ωB97M-V in C-PCM": -46.0}, "energy_without_thermal_terms_by_ωB97M-V_kJ_per_mol": -158.8, "centre": "Si2", "centre's_charge": 1.85, "centre's_neighbours": [{"atoms": "Si2–N6", "group": "NH₃(Si), which leaves", "length_ang": 4.747, "bond_order": 0, "charge": -0.81, "hydrogen_bonds_accepted": 0}, {"atoms": "Si2–N1", "group": "NH₃", "length_ang": 1.913, "bond_order": 0.48, "charge": -0.77, "hydrogen_bonds_accepted": 0}, {"atoms": "Si2–N3", "group": "NH₃", "length_ang": 1.982, "bond_order": 0.43, "charge": -0.76, "hydrogen_bonds_accepted": 0}, {"atoms": "Si2–O4", "group": "O(Si)", "length_ang": 1.65, "bond_order": 0.67, "charge": -1.02, "hydrogen_bonds_accepted": 0}, {"atoms": "Si2–O8", "group": "OH", "length_ang": 1.647, "bond_order": 0.74, "charge": -0.92, "hydrogen_bonds_accepted": 1}, {"atoms": "Si2–O16", "group": "OH", "length_ang": 1.661, "bond_order": 0.73, "charge": -0.91, "hydrogen_bonds_accepted": 0}]}], "other_minima": [{"point": "intermediate 8", "what": "an adduct", "molecules": "Si₃H₁₆PN₃O₆ + 3 H₂O", "free_energy_at_25_C_kJ_per_mol": {"ωB97M-V": -81.7, "PBE0-D3(BJ)": -81.0, "r²SCAN-D4": -85.3, "LC-ωPBE-D3(BJ)": -93.4, "ωB97M-V in C-PCM": -67.2}, "energy_without_thermal_terms_by_ωB97M-V_kJ_per_mol": -184.5, "centre": "Si2", "centre's_charge": 1.76, "centre's_neighbours": [{"atoms": "Si2–N6", "group": "NH₂(Si), which leaves", "length_ang": 1.966, "bond_order": 0.45, "charge": -0.93, "hydrogen_bonds_accepted": 0}, {"atoms": "Si2–N1", "group": "NH₃", "length_ang": 1.966, "bond_order": 0.45, "charge": -0.75, "hydrogen_bonds_accepted": 0, "angle_from_the_leaving_atom": 88}, {"atoms": "Si2–N3", "group": "NH₃", "length_ang": 1.96, "bond_order": 0.46, "charge": -0.75, "hydrogen_bonds_accepted": 0, "angle_from_the_leaving_atom": 177}, {"atoms": "Si2–O4", "group": "O(Si)", "length_ang": 1.723, "bond_order": 0.59, "charge": -1.04, "hydrogen_bonds_accepted": 0, "angle_from_the_leaving_atom": 89}, {"atoms": "Si2–O13", "group": "O(P)", "length_ang": 1.751, "bond_order": 0.55, "charge": -0.98, "hydrogen_bonds_accepted": 0, "angle_from_the_leaving_atom": 91}, {"atoms": "Si2–O16", "group": "OH", "length_ang": 1.718, "bond_order": 0.62, "charge": -0.94, "hydrogen_bonds_accepted": 0, "angle_from_the_leaving_atom": 91}]}], "ways_into_side_wells": [{"from": "intermediate 4", "to": "intermediate 8", "point": "saddle 8", "what": "Between the two ends of its descents, H32 moves from O12 to O8 and H37 moves from O8 to N6.", "unstable_mode_per_cm": "703i", "that_mode_mostly_changes": ["O12–H32", "O8–H32", "N6–H37"], "free_energy_at_25_C_kJ_per_mol": {"ωB97M-V": -27.8, "PBE0-D3(BJ)": -35.8, "r²SCAN-D4": -46.0, "LC-ωPBE-D3(BJ)": -43.1, "ωB97M-V in C-PCM": -13.3}, "energy_without_thermal_terms_by_ωB97M-V_kJ_per_mol": -119.1, "centre": "Si2", "centre's_charge": 1.74, "centre's_neighbours": [{"atoms": "Si2–N6", "group": "NH(Si), which leaves", "length_ang": 1.857, "bond_order": 0.58, "charge": -1.1, "hydrogen_bonds_accepted": 1}, {"atoms": "Si2–N1", "group": "NH₃", "length_ang": 1.975, "bond_order": 0.44, "charge": -0.75, "hydrogen_bonds_accepted": 0, "angle_from_the_leaving_atom": 92}, {"atoms": "Si2–N3", "group": "NH₃", "length_ang": 2.009, "bond_order": 0.42, "charge": -0.74, "hydrogen_bonds_accepted": 0, "angle_from_the_leaving_atom": 177}, {"atoms": "Si2–O4", "group": "O(Si)", "length_ang": 1.733, "bond_order": 0.58, "charge": -1.04, "hydrogen_bonds_accepted": 0, "angle_from_the_leaving_atom": 92}, {"atoms": "Si2–O13", "group": "O(P)", "length_ang": 1.778, "bond_order": 0.52, "charge": -0.98, "hydrogen_bonds_accepted": 0, "angle_from_the_leaving_atom": 96}, {"atoms": "Si2–O16", "group": "OH", "length_ang": 1.745, "bond_order": 0.59, "charge": -0.91, "hydrogen_bonds_accepted": 1, "angle_from_the_leaving_atom": 93}], "other_changing_bonds": [{"atoms": "N6–H37", "length_ang": 1.509, "bond_order": 0.26}, {"atoms": "O8–H32", "length_ang": 1.157, "bond_order": 0.47}, {"atoms": "O8–H37", "length_ang": 1.089, "bond_order": 0.57}, {"atoms": "O12–H32", "length_ang": 1.27, "bond_order": 0.37}]}], "net_reaction": {"about": "That bond's reaction with the neutral reagent, between separate molecules in the continuum with no explicit water, each at 1 mol/L but for water, which is pure. Against eight measured equilibria, ωB97M-V's net reactions are 28 kJ/mol (109%) too favourable for the four in which HF replaces a borate's OH, and 6 (47%) off on average for the rest.", "smiles": "N[Si](N)(N[SiH3])O[SiH3] + O >> N[SiH3] + N[Si](N)(O)O[SiH3]", "free_energy_at_25_C_kJ_per_mol": {"ωB97M-V": -36.8, "PBE0-D3(BJ)": -33.4, "r²SCAN-D4": -39.3, "LC-ωPBE-D3(BJ)": -31.8, "CCSD(T)": -35.8, "ωB97M-V in C-PCM": -39.9}, "energy_without_thermal_terms_by_ωB97M-V_kJ_per_mol": -23.6}, "other_saddles_or_held_points": {"about": "These are the structures' own B3LYP-D4 energies, with no thermal terms, above the reactants' complex. None is on the paths above.", "list": [{"between": ["intermediate 8", "intermediate 3"], "is_a_saddle": true, "energy_kJ_per_mol": -2.1, "changing_bonds_ang": ["N–H 1.71", "O–H 1.31", "O–H 1.03", "O–H 1.13"]}, {"between": ["the products' complex", "intermediate 6"], "is_a_saddle": true, "energy_kJ_per_mol": 8.9, "changing_bonds_ang": ["Si–N 2.56"]}, {"between": ["the reactants' complex", "an adduct"], "is_a_saddle": true, "energy_kJ_per_mol": 13.8, "changing_bonds_ang": ["Si–O 2.46"]}, {"between": ["intermediate 5", "an adduct"], "is_a_saddle": true, "energy_kJ_per_mol": 13.9, "changing_bonds_ang": ["O–H 1.05", "O–H 1.22", "O–H 1.47", "O–H 1.20"]}, {"between": ["an adduct", "an adduct"], "is_a_saddle": true, "energy_kJ_per_mol": 16.9, "changing_bonds_ang": ["N–H 1.29", "O–H 1.22"]}, {"between": ["the reactants' complex", "an adduct"], "is_a_saddle": true, "energy_kJ_per_mol": 28.7, "changing_bonds_ang": ["Si–O 2.63"]}]}, "starts_in_the_search": 9388, "doubts": ["Some of these results are doubtful; see the notes after them."], "series": ["Si–NHSiH₃, with NH₂ or OSiH₃ on the centre, in which what changes is the number of OSiH₃ groups on the centre", "Si(OSiH₃)(NH₂)₂–NHSiH₃ with each etchant"], "structures_ang": {"the separate cluster": ["N -0.035 -0.396 -2.389", "Si -0.227 -0.539 -0.695", "N -1.629 -1.474 -0.460", "N 1.040 -1.217 0.255", "Si 2.023 -0.392 1.412", "O -0.251 1.017 -0.133", "Si -1.161 2.187 0.565", "H -0.049 -1.234 -2.967", "H 0.623 0.284 -2.763", "H -2.465 -1.341 -1.025", "H -1.845 -1.887 0.443", "H 1.264 -2.199 0.098", "H 1.221 0.198 2.516", "H 2.969 -1.380 1.990", "H 2.813 0.718 0.814", "H -0.248 3.176 1.188", "H -2.047 1.609 1.606", "H -1.997 2.869 -0.455"], "the reactants' complex": ["N -0.358 1.862 -0.357", "Si 0.515 1.545 1.076", "N 0.496 -0.269 1.186", "O -0.135 2.000 2.484", "Si -1.429 2.139 3.503", "N 2.095 2.129 0.937", "Si 3.113 2.369 -0.460", "O 1.215 -3.701 0.161", "O 1.335 -1.386 -1.252", "P 0.413 -1.025 -2.387", "O 0.482 0.548 -2.654", "O 1.076 -1.619 -3.720", "O -1.023 -1.466 -2.268", "O -2.744 0.179 -0.933", "O -2.115 -1.245 1.358", "O -1.527 -3.380 -0.312", "H -0.396 2.841 -0.646", "H -1.298 1.452 -0.446", "H 0.882 -0.721 0.322", "H -0.482 -0.652 1.309", "H -1.172 3.281 4.408", "H -2.657 2.377 2.710", "H -1.566 0.889 4.284", "H 2.567 2.298 1.828", "H 4.263 3.195 -0.025", "H 3.618 1.090 -1.018", "H 2.352 3.068 -1.522", "H 1.637 -4.423 -0.328", "H 1.329 -2.900 -0.409", "H 1.048 -0.610 1.983", "H 0.211 1.081 -1.847", "H 0.492 -1.600 -4.498", "H -3.611 0.226 -1.363", "H -2.187 -0.413 -1.500", "H -1.949 -2.096 0.883", "H -2.491 -0.676 0.648", "H -1.393 -2.747 -1.057", "H -0.608 -3.641 -0.079"], "held point 1": ["N -0.877 0.087 1.056", "Si -0.634 1.622 0.096", "N -0.104 1.249 -1.494", "O -2.194 2.094 -0.096", "Si -3.622 1.845 -0.875", "N 0.064 2.810 1.087", "Si 1.588 3.011 1.899", "O -0.848 -1.233 -2.530", "O 1.526 -1.331 1.616", "P 2.444 -0.485 0.761", "O 2.982 -1.321 -0.477", "O 3.804 -0.140 1.543", "O 1.863 0.832 0.337", "O 1.243 -2.819 -1.697", "O -2.120 -2.120 -0.240", "O 0.131 -3.455 0.747", "H -1.422 -0.648 0.543", "H -0.001 -0.389 1.365", "H 0.905 1.169 -1.604", "H -0.485 1.865 -2.215", "H -4.537 2.952 -0.517", "H -3.402 1.829 -2.342", "H -4.207 0.551 -0.451", "H 0.675 -2.726 1.148", "H 1.378 4.248 2.707", "H 2.745 3.290 1.018", "H 1.917 1.936 2.862", "H -1.148 -1.113 -3.443", "H 0.525 -2.268 -2.092", "H -1.412 0.300 1.907", "H -1.429 -2.717 0.121", "H 4.284 -0.917 1.874", "H 2.287 -1.877 -0.971", "H 0.823 -3.231 -0.907", "H -1.797 -1.894 -1.141", "H -0.617 -0.323 -2.188", "H 0.272 -4.241 1.296", "H -0.597 3.558 1.301"], "intermediate 1": ["N -1.869 2.094 -0.178", "Si -0.081 1.267 0.110", "N 0.134 1.239 -1.621", "O -0.860 -0.072 0.721", "Si -1.292 -0.654 2.189", "N 0.347 2.543 1.193", "Si 1.828 2.714 2.069", "O -1.240 -0.957 -2.613", "O 1.790 -1.826 1.289", "P 2.303 -0.784 0.354", "O 2.418 -1.297 -1.126", "O 3.788 -0.320 0.711", "O 1.567 0.560 0.371", "O 0.603 -2.872 -1.963", "O 0.297 -3.956 0.527", "O -3.557 0.035 -1.468", "H -2.344 2.279 0.711", "H -1.845 2.986 -0.682", "H 1.093 1.139 -1.950", "H -0.331 1.957 -2.175", "H -1.529 -2.111 2.074", "H -0.251 -0.393 3.212", "H -2.552 -0.002 2.634", "H -4.164 0.323 -2.167", "H 1.679 3.949 2.888", "H 3.022 2.899 1.206", "H 2.107 1.593 3.001", "H -1.262 -0.872 -3.579", "H -0.140 -2.262 -2.195", "H -2.493 1.456 -0.703", "H 0.817 -3.185 0.872", "H 4.417 -1.054 0.811", "H 1.678 -1.941 -1.460", "H 0.336 -3.332 -1.129", "H -0.574 -3.877 0.944", "H -0.706 -0.169 -2.288", "H -2.802 -0.387 -1.943", "H -0.329 3.288 1.354"], "saddle 1": ["N -2.343 2.049 -0.687", "Si -0.526 1.246 -0.250", "N -0.252 1.208 -1.997", "O -1.349 -0.101 0.274", "Si -1.852 -0.748 1.692", "N -0.237 2.567 0.818", "Si 1.171 2.764 1.809", "O -1.392 -0.904 -2.965", "O 1.490 -1.778 0.867", "P 1.952 -0.664 -0.040", "O 2.117 -1.013 -1.499", "O 3.378 -0.209 0.570", "O 1.077 0.619 0.125", "O 0.295 -2.597 -2.516", "O 0.035 -3.816 -0.120", "O 1.833 -1.376 3.541", "H -2.920 2.149 0.154", "H -2.304 2.975 -1.124", "H 0.730 1.101 -2.257", "H -0.634 1.986 -2.537", "H -1.926 -2.220 1.549", "H -0.937 -0.395 2.802", "H -3.208 -0.235 2.021", "H 1.635 -0.436 3.661", "H 2.428 2.953 1.044", "H 1.381 1.663 2.782", "H 0.940 4.009 2.594", "H -1.495 -0.800 -3.926", "H -0.644 -1.731 -2.774", "H -2.872 1.444 -1.323", "H 0.551 -3.075 0.300", "H 3.788 0.529 0.090", "H 1.045 -2.011 -2.183", "H 0.059 -3.129 -1.708", "H -0.837 -3.787 0.301", "H -0.931 -0.002 -2.585", "H 1.699 -1.526 2.572", "H -0.944 3.291 0.928"], "intermediate 2": ["N 1.905 -1.358 -0.950", "Si 0.333 -0.184 -0.878", "N -1.253 0.939 -0.762", "O -0.595 -1.490 -1.250", "Si -1.743 -2.611 -0.935", "N 0.993 0.856 -2.083", "Si 2.462 0.892 -3.008", "O -1.494 2.539 2.513", "O 0.388 0.807 3.105", "P 0.363 -0.481 2.171", "O -1.003 -1.115 2.138", "O 1.505 -1.358 2.603", "O 0.675 0.131 0.726", "O -3.056 0.465 1.613", "O -0.359 3.592 0.190", "O 1.758 -3.526 1.032", "H 2.050 -1.792 -1.867", "H 2.784 -0.903 -0.682", "H -1.929 0.625 -0.054", "H -1.764 0.975 -1.649", "H -1.246 -3.617 0.031", "H -2.970 -1.973 -0.399", "H -2.072 -3.288 -2.213", "H 2.643 -3.902 1.145", "H 2.396 2.079 -3.890", "H 3.664 0.987 -2.138", "H 2.625 -0.333 -3.835", "H 0.608 3.649 0.249", "H -0.333 1.487 2.900", "H 1.799 -2.153 -0.291", "H -1.144 2.974 1.703", "H 1.700 -2.788 1.696", "H -3.898 0.146 1.969", "H -2.362 -0.205 1.874", "H -0.643 4.458 -0.139", "H -1.012 1.911 -0.509", "H -2.181 1.907 2.193", "H 0.405 1.655 -2.320"], "saddle 2": ["N 2.070 0.095 -0.042", "Si 0.363 0.654 0.656", "N -1.499 1.128 1.015", "O 0.786 0.482 2.256", "Si 0.666 -0.680 3.408", "N 0.721 2.331 0.301", "Si 1.223 3.219 -1.085", "O 2.880 -2.658 0.686", "O -1.904 -2.568 -0.594", "P -0.458 -2.154 -0.614", "O 0.168 -1.884 -1.959", "O 0.332 -3.315 0.156", "O -0.266 -0.887 0.308", "O -3.854 -1.126 -1.699", "O -2.732 1.327 -1.650", "O -0.046 0.797 -1.966", "H 2.105 0.113 -1.065", "H 2.339 -0.860 0.242", "H -1.591 1.974 1.584", "H -2.010 1.304 0.133", "H -0.738 -1.144 3.550", "H 1.525 -1.845 3.085", "H 1.115 -0.090 4.692", "H -1.004 1.016 -2.003", "H 0.149 3.576 -2.050", "H 1.772 4.511 -0.585", "H 2.303 2.521 -1.824", "H 0.011 -0.171 -2.156", "H 3.590 -3.099 0.195", "H 2.809 0.722 0.286", "H -3.210 0.459 -1.730", "H 1.293 -3.116 0.323", "H -3.118 -1.679 -1.311", "H -3.994 -1.478 -2.590", "H -3.271 1.980 -2.121", "H -2.002 0.379 1.500", "H 3.096 -2.779 1.624", "H 0.384 2.946 1.044"], "intermediate 3": ["N -0.708 1.382 -0.477", "Si 0.323 0.275 0.744", "N 1.302 -1.028 1.824", "O 1.609 1.408 0.823", "Si 3.009 1.674 0.037", "N -0.441 1.001 2.178", "Si 0.155 2.360 3.029", "O -0.514 -3.409 -0.088", "O 1.080 -0.536 -0.663", "P 0.868 -0.992 -2.140", "O -0.212 -0.159 -2.798", "O 2.282 -0.678 -2.860", "O 0.721 -2.488 -2.232", "O -2.779 -0.916 -2.806", "O -1.053 -0.992 0.690", "O -3.368 -0.320 -0.256", "H -0.673 1.033 -1.451", "H -0.331 2.332 -0.469", "H 0.679 -1.653 2.342", "H 1.868 -0.541 2.524", "H 3.945 0.524 0.154", "H 2.797 1.953 -1.409", "H 3.656 2.865 0.645", "H -1.284 0.569 2.547", "H -0.798 2.640 4.143", "H 1.493 2.171 3.657", "H 0.242 3.608 2.220", "H -0.048 -3.170 -0.942", "H -1.308 -3.899 -0.351", "H 1.936 -1.616 1.276", "H -1.691 1.458 -0.206", "H 2.472 0.272 -2.941", "H -1.820 -0.645 -2.843", "H -3.223 -0.385 -3.483", "H -1.976 -0.735 0.361", "H -0.867 -1.941 0.381", "H -3.253 -0.541 -1.222", "H -4.090 -0.884 0.061"], "saddle 3": ["N 0.738 2.540 0.387", "Si 0.300 0.612 0.434", "N -1.584 1.241 0.658", "O 0.494 0.680 2.137", "Si 0.370 -0.433 3.325", "N 2.016 0.147 0.099", "Si 2.891 0.425 -1.369", "O 2.473 -2.612 0.446", "O -2.241 -2.495 -0.417", "P -0.784 -2.147 -0.486", "O -0.313 -1.650 -1.875", "O 0.049 -3.436 -0.089", "O -0.378 -1.038 0.533", "O -3.801 -0.501 -1.436", "O -2.297 1.610 -2.289", "O 0.016 0.671 -1.358", "H 0.736 2.930 -0.560", "H 1.679 2.686 0.762", "H -1.853 2.063 0.109", "H -2.247 0.503 0.403", "H -1.027 -0.908 3.508", "H 1.242 -1.614 3.093", "H 0.801 0.216 4.590", "H -0.797 1.125 -1.719", "H 2.778 1.811 -1.906", "H 4.331 0.184 -1.083", "H 2.478 -0.506 -2.447", "H -0.107 -0.449 -1.742", "H 2.655 -2.730 1.392", "H 0.119 3.130 0.951", "H -2.875 0.845 -2.031", "H 1.014 -3.213 0.118", "H -3.258 -1.235 -1.045", "H -4.421 -0.244 -0.738", "H -2.323 1.640 -3.257", "H -1.765 1.471 1.639", "H 2.291 -1.633 0.344", "H 2.600 0.317 0.920"], "intermediate 4": ["N 0.788 2.585 0.443", "Si 0.314 0.656 0.395", "N -1.569 1.296 0.650", "O 0.488 0.674 2.112", "Si 0.331 -0.457 3.276", "N 2.030 0.159 0.097", "Si 2.893 0.441 -1.377", "O 2.469 -2.591 0.437", "O -2.231 -2.519 -0.447", "P -0.783 -2.156 -0.461", "O -0.288 -1.708 -1.897", "O 0.065 -3.427 -0.073", "O -0.393 -1.018 0.501", "O -3.859 -0.528 -1.369", "O -2.372 1.568 -2.306", "O 0.059 0.742 -1.336", "H 0.808 3.002 -0.492", "H 1.724 2.704 0.839", "H -1.830 2.115 0.093", "H -2.238 0.561 0.404", "H -1.074 -0.915 3.439", "H 1.187 -1.650 3.043", "H 0.756 0.162 4.559", "H -0.779 1.126 -1.685", "H 2.799 1.830 -1.906", "H 4.335 0.184 -1.103", "H 2.473 -0.483 -2.458", "H -0.086 -0.703 -1.863", "H 2.668 -2.710 1.379", "H 0.166 3.163 1.015", "H -2.934 0.807 -2.010", "H 1.034 -3.191 0.135", "H -3.294 -1.259 -1.010", "H -4.423 -0.257 -0.630", "H -2.397 1.543 -3.274", "H -1.741 1.535 1.629", "H 2.293 -1.608 0.334", "H 2.613 0.327 0.919"], "saddle 4": ["N 2.171 0.190 0.006", "Si 0.489 1.048 0.463", "N -1.393 1.221 0.923", "O 0.764 0.581 2.045", "Si 0.637 -0.566 3.199", "N 0.966 2.706 0.422", "Si 1.009 3.740 -0.955", "O 2.638 -2.774 0.456", "O -2.069 -3.037 -0.820", "P -0.712 -2.487 -0.470", "O -0.050 -1.817 -1.772", "O 0.227 -3.759 -0.203", "O -0.621 -1.506 0.664", "O -3.798 -1.147 -1.662", "O -2.494 1.231 -1.870", "O 0.055 0.727 -1.143", "H 2.461 0.396 -0.954", "H 2.170 -0.838 0.101", "H -1.965 1.697 0.218", "H -1.764 0.269 1.022", "H -0.775 -0.889 3.515", "H 1.373 -1.806 2.855", "H 1.258 0.003 4.425", "H -0.866 0.948 -1.436", "H -0.320 3.877 -1.609", "H 1.451 5.084 -0.504", "H 1.953 3.265 -2.003", "H 0.064 -0.831 -1.632", "H 3.415 -3.150 0.013", "H 2.915 0.527 0.623", "H -2.979 0.364 -1.846", "H 1.148 -3.484 0.055", "H -3.171 -1.864 -1.369", "H -4.162 -1.456 -2.504", "H -2.585 1.558 -2.777", "H -1.526 1.706 1.814", "H 2.827 -2.842 1.405", "H 1.261 3.119 1.305"], "intermediate 5": ["N -1.443 2.100 0.957", "Si 0.131 0.899 1.182", "N 1.641 -0.320 1.277", "O 0.883 1.697 -0.044", "Si 1.174 2.529 -1.414", "N 0.373 1.424 2.809", "Si -0.382 2.586 3.849", "O -0.161 -2.890 0.787", "O 2.284 -1.301 -1.298", "P 1.269 -1.770 -2.300", "O 0.389 -0.582 -2.869", "O 2.017 -2.170 -3.676", "O 0.387 -2.912 -1.843", "O -2.276 -3.003 -2.326", "O -0.921 -0.327 0.798", "O -1.945 -0.325 -1.754", "H -1.240 3.101 1.038", "H -2.222 1.892 1.591", "H 1.516 -1.097 1.933", "H 2.498 0.166 1.556", "H 1.529 3.928 -1.063", "H 2.306 1.920 -2.149", "H -0.032 2.548 -2.279", "H 1.147 0.959 3.285", "H -1.813 2.268 4.099", "H 0.353 2.579 5.135", "H -0.346 3.955 3.268", "H 0.047 -2.972 -0.183", "H -0.921 -3.473 0.936", "H 1.838 -0.734 0.340", "H -1.825 1.970 0.015", "H 2.787 -2.746 -3.536", "H -2.663 -3.557 -1.632", "H -1.296 -3.047 -2.177", "H -1.683 -0.312 -0.803", "H -0.623 -1.276 0.840", "H -2.257 -1.247 -1.914", "H -0.521 -0.460 -2.431"], "saddle 5": ["N -2.260 -1.350 -0.024", "Si -1.158 0.264 -0.217", "N -0.102 1.884 -0.450", "O -2.480 1.210 0.005", "Si -4.039 1.702 -0.061", "N -0.296 -0.127 1.315", "Si -0.849 0.643 2.828", "O 2.653 -2.345 0.080", "O 2.668 1.281 -0.958", "P 2.702 0.459 -2.257", "O 1.364 0.537 -2.987", "O 3.821 1.156 -3.226", "O 3.232 -0.951 -2.068", "O 2.214 0.038 1.223", "O -0.642 -0.366 -1.630", "O 0.055 -3.003 0.751", "H -2.873 -1.477 -0.835", "H -1.660 -2.185 0.036", "H -0.454 2.405 -1.259", "H -0.177 2.527 0.344", "H -4.229 2.590 -1.232", "H -4.351 2.441 1.184", "H -4.941 0.529 -0.182", "H 0.992 0.021 1.247", "H 0.042 0.171 3.910", "H -0.732 2.105 2.644", "H -2.252 0.267 3.109", "H 3.392 -2.941 0.268", "H 2.884 -1.859 -0.773", "H 0.912 1.725 -0.624", "H -2.862 -1.356 0.805", "H 3.601 2.073 -3.455", "H 2.460 -0.899 0.990", "H 0.993 -2.854 0.485", "H -0.291 -1.157 1.435", "H 0.126 0.032 -2.158", "H 2.464 0.559 0.374", "H 0.075 -3.751 1.365"], "intermediate 6": ["N -2.242 -1.547 0.011", "Si -1.237 0.106 -0.270", "N -0.233 1.744 -0.518", "O -2.609 0.948 0.007", "Si -3.754 2.120 -0.059", "N -0.321 -0.236 1.287", "Si -1.035 0.381 2.842", "O 2.777 -2.215 0.218", "O 2.481 1.370 -1.145", "P 2.568 0.430 -2.352", "O 1.222 0.343 -3.075", "O 3.628 1.097 -3.409", "O 3.194 -0.917 -2.038", "O 2.372 0.341 1.302", "O -0.719 -0.533 -1.667", "O 0.254 -2.957 0.925", "H -2.860 -1.708 -0.791", "H -1.625 -2.366 0.082", "H -0.605 2.258 -1.325", "H -0.298 2.393 0.273", "H -3.160 3.376 -0.579", "H -4.271 2.340 1.311", "H -4.852 1.680 -0.950", "H 0.689 0.104 1.250", "H -0.103 -0.022 3.911", "H -1.129 1.846 2.703", "H -2.360 -0.251 2.988", "H 3.521 -2.824 0.331", "H 2.930 -1.748 -0.661", "H 0.788 1.613 -0.720", "H -2.846 -1.547 0.839", "H 3.340 1.969 -3.722", "H 2.632 -0.592 1.142", "H 1.191 -2.784 0.649", "H -0.177 -1.276 1.352", "H 0.039 -0.137 -2.227", "H 2.496 0.759 0.405", "H 0.312 -3.559 1.682"], "saddle 6": ["N 0.708 1.293 -0.404", "Si -0.272 -0.171 -0.961", "N -1.385 1.128 -1.964", "O 0.196 -0.827 -2.388", "Si 0.022 -1.487 -3.880", "N 0.979 -1.389 -0.065", "Si 2.602 -1.635 -0.817", "O -3.447 1.215 0.614", "O 1.098 -0.748 2.679", "P -0.287 -0.392 3.202", "O -0.472 -1.057 4.670", "O -1.379 -1.082 2.328", "O -0.536 1.080 3.414", "O -1.093 2.640 1.275", "O 2.781 0.940 1.520", "O -1.510 -0.577 -0.030", "H 0.063 1.909 0.162", "H 1.523 1.122 0.229", "H -0.891 1.615 -2.720", "H -1.798 1.850 -1.364", "H -1.094 -0.823 -4.598", "H -0.265 -2.935 -3.748", "H 1.288 -1.289 -4.622", "H 0.488 -2.291 -0.066", "H 2.461 -2.676 -1.853", "H 3.036 -0.349 -1.396", "H 3.532 -2.075 0.243", "H -2.178 0.646 -2.401", "H -3.981 1.435 -0.164", "H -1.977 2.308 1.004", "H -0.283 -2.009 4.688", "H 1.061 1.863 -1.182", "H -0.880 2.099 2.081", "H 1.063 -1.159 0.956", "H 2.870 1.791 1.973", "H 2.189 0.388 2.101", "H -1.407 -0.857 1.174", "H -2.825 0.505 0.312"], "intermediate 7": ["N 0.792 1.436 -0.601", "Si -0.256 -0.001 -1.125", "N -1.410 1.346 -2.026", "O 0.100 -0.561 -2.622", "Si 0.852 -1.376 -3.824", "N 1.040 -1.253 -0.317", "Si 0.510 -2.977 -0.300", "O -3.255 1.376 0.520", "O 1.269 -0.575 2.406", "P 0.005 -0.108 3.097", "O -0.092 -0.772 4.563", "O -1.256 -0.723 2.363", "O -0.131 1.371 3.317", "O -0.915 2.841 1.165", "O 3.023 1.056 1.200", "O -1.417 -0.455 -0.137", "H 0.204 2.062 0.009", "H 1.646 1.231 -0.041", "H -0.942 1.845 -2.790", "H -1.805 2.054 -1.400", "H 1.460 -0.404 -4.763", "H -0.139 -2.215 -4.536", "H 1.917 -2.243 -3.257", "H 1.176 -0.981 0.686", "H -0.266 -3.195 0.933", "H -0.302 -3.239 -1.505", "H 1.729 -3.815 -0.314", "H -2.208 0.862 -2.450", "H -3.673 1.095 1.347", "H -1.795 2.451 0.960", "H 0.047 -1.734 4.568", "H 1.102 2.006 -1.397", "H -0.625 2.351 1.976", "H 1.970 -1.167 -0.745", "H 3.137 1.897 1.667", "H 2.430 0.512 1.780", "H -1.281 -0.628 1.322", "H -2.641 0.627 0.272"], "saddle 7": ["N 0.756 1.672 -0.101", "Si -0.473 0.984 -1.295", "N -1.467 2.575 -1.362", "O 0.113 1.079 -2.796", "Si 0.649 0.633 -4.283", "N 1.135 -0.906 -1.083", "Si 0.374 -2.349 -1.742", "O 2.000 -1.842 1.792", "O 0.399 0.209 2.284", "P -1.081 -0.305 2.696", "O -1.553 -1.187 1.467", "O -1.911 0.941 2.844", "O -0.990 -1.218 3.891", "O 0.558 -3.382 3.498", "O -1.805 3.161 1.364", "O -1.547 -0.006 -0.747", "H 0.648 2.676 0.092", "H 0.661 1.184 0.822", "H -0.981 3.367 -1.801", "H -1.745 2.869 -0.396", "H -0.474 0.074 -5.069", "H 1.720 -0.383 -4.144", "H 1.189 1.838 -4.952", "H 1.386 -1.052 -0.098", "H -0.504 -2.934 -0.711", "H -0.404 -1.986 -2.949", "H 1.391 -3.357 -2.144", "H -2.331 2.431 -1.896", "H 2.914 -1.734 2.094", "H -0.043 -2.616 3.712", "H -1.547 -0.699 0.546", "H 1.726 1.537 -0.408", "H 1.003 -3.599 4.330", "H 2.002 -0.652 -1.565", "H -1.847 2.325 1.908", "H -2.558 3.694 1.655", "H 1.052 -0.540 2.131", "H 1.586 -2.499 2.413"], "the products' complex": ["N 0.542 2.082 -0.616", "Si -1.289 1.786 -0.146", "N -3.190 1.525 0.349", "O -0.934 1.934 1.459", "Si -0.451 1.330 2.898", "N 1.000 -2.064 1.424", "Si 1.459 -3.792 1.099", "O -1.354 0.289 -0.827", "O 2.139 -0.349 -0.301", "P 1.958 -0.824 -1.745", "O 0.483 -0.964 -2.119", "O 2.747 -0.013 -2.761", "O 2.594 -2.334 -1.697", "O -1.752 -1.798 0.914", "O 1.341 2.168 -3.474", "O -1.664 3.173 -0.981", "H 1.158 1.307 -0.307", "H 0.700 2.183 -1.635", "H -3.804 1.388 -0.461", "H -3.573 2.308 0.887", "H -0.386 2.442 3.875", "H 0.890 0.706 2.772", "H -1.413 0.307 3.378", "H -0.039 -1.931 1.325", "H 0.950 -4.564 2.251", "H 0.785 -4.176 -0.152", "H 2.929 -3.848 1.017", "H -3.302 0.691 0.935", "H -0.581 -0.140 -1.332", "H -2.269 -1.455 1.658", "H 1.464 -1.366 0.747", "H 0.895 2.940 -0.182", "H -2.582 3.474 -1.017", "H 1.253 -1.765 2.374", "H 1.873 1.347 -3.277", "H 0.641 1.873 -4.074", "H -1.701 -1.049 0.272", "H 2.483 -2.819 -2.530"], "intermediate 8": ["N 0.943 2.786 0.205", "Si 0.377 0.903 0.203", "N -1.489 1.503 0.216", "O 0.387 0.997 1.924", "Si -0.056 -0.066 3.083", "N 2.279 0.406 0.238", "Si 3.147 0.363 -1.339", "O 2.676 -2.387 0.984", "O -1.786 -2.589 -0.079", "P -0.441 -1.977 -0.696", "O -0.704 -1.438 -2.090", "O 0.604 -3.055 -0.588", "O -0.096 -0.781 0.263", "O -3.603 -0.639 -0.046", "O -3.017 -0.185 -2.637", "O 0.415 1.008 -1.511", "H 1.343 3.071 -0.694", "H 1.642 2.982 0.928", "H -1.737 2.001 -0.644", "H -2.148 0.714 0.286", "H -1.470 -0.502 2.940", "H 0.809 -1.273 3.119", "H 0.079 0.630 4.390", "H -3.492 -0.696 -3.308", "H 3.138 1.705 -1.949", "H 4.548 -0.009 -1.018", "H 2.554 -0.682 -2.190", "H 0.021 0.220 -1.941", "H 2.383 -2.504 1.900", "H 0.174 3.437 0.391", "H -3.596 -0.446 -1.019", "H 1.904 -2.686 0.431", "H -4.528 -0.777 0.205", "H -2.527 -1.920 -0.018", "H -2.159 -0.670 -2.493", "H -1.707 2.124 1.000", "H 2.344 -0.553 0.640", "H 2.790 0.986 0.914"], "saddle 8": ["N 1.034 2.527 0.426", "Si 0.388 0.663 0.364", "N -1.417 1.457 0.746", "O 0.636 0.619 2.079", "Si 0.308 -0.487 3.230", "N 2.099 0.016 0.042", "Si 2.909 0.291 -1.481", "O 2.260 -2.545 0.450", "O -2.278 -2.460 -0.281", "P -0.766 -2.075 -0.586", "O -0.593 -1.630 -2.012", "O 0.051 -3.312 -0.184", "O -0.405 -0.928 0.407", "O -3.836 -0.415 -0.886", "O -2.439 1.507 -2.258", "O 0.063 0.910 -1.332", "H 1.008 2.974 -0.495", "H 2.005 2.573 0.749", "H -1.658 2.261 0.160", "H -2.143 0.756 0.585", "H -1.148 -0.767 3.352", "H 1.012 -1.779 3.015", "H 0.773 0.068 4.529", "H -1.503 1.376 -1.958", "H 2.919 1.711 -1.920", "H 4.328 -0.127 -1.315", "H 2.312 -0.539 -2.551", "H -0.095 0.047 -1.779", "H 2.390 -2.671 1.404", "H 0.504 3.127 1.064", "H -3.359 0.258 -1.438", "H 1.221 -2.972 0.173", "H -4.636 -0.640 -1.384", "H -2.910 -1.716 -0.532", "H -2.420 1.362 -3.215", "H -1.511 1.759 1.719", "H 2.182 -1.471 0.289", "H 2.712 0.268 0.823"]}, "notes_on_the_results": {"doubts": ["A side branch leads to intermediate 8, with another of the molecules bound to the centre. By a scan on the learned potential, with ωB97M-V's energy at its top, breaking the named bond from there, or one like it, is easier than returning to the path. That rival reaction may well be the main one, and the barrier leaves its branch out."]}, "run_times": ["search by a learned potential (OrbMol-v2) plus a model of solvation (38 atoms): 1,485 s on 32 vCPUs (AMD EPYC).", "convergence of saddles, with the descents to their ends, by B3LYP-D4 in C-PCM water, in PySCF, 15 runs (38 atoms): 515 to 1,985 s each on 16 vCPUs (AMD EPYC, Intel Xeon).", "relaxation of the lowest candidates by B3LYP-D4 in C-PCM water, in PySCF, 13 runs (38 atoms): 81 to 1,315 s each on 16 vCPUs (AMD EPYC, Intel Xeon).", "vibrations by B3LYP-D4 in C-PCM water, in PySCF, 46 runs (38 atoms): 752 to 1,662 s each on 32 vCPUs (AMD EPYC, Intel Xeon).", "def2-TZVPD single points in PySCF, in four functionals in SMD water, and in ωB97M-V also in C-PCM and a vacuum, 26 runs (38 atoms): 1,222 to 2,560 s each on 8 vCPUs (AMD EPYC, Intel Xeon).", "search by a learned potential (OrbMol-v2) plus a model of solvation, 5 runs (14 to 38 atoms): 141 to 1,446 s each on 16 vCPUs (AMD EPYC, Intel Xeon).", "relaxed scan of a bond by B3LYP-D4 in C-PCM water, in PySCF (38 atoms): 719 s on 16 vCPUs (AMD EPYC).", "relaxation of the lowest candidates by B3LYP-D4 in C-PCM water, in PySCF, 3 runs (18 to 20 atoms): 146 to 219 s each on 8 vCPUs (AMD EPYC).", "vibrations by B3LYP-D4 in C-PCM water, in PySCF, 4 runs (14 to 20 atoms): 98 to 352 s each on 16 vCPUs (AMD EPYC, Intel Xeon).", "def2-TZVPD single points in PySCF, in four functionals in SMD water, and in ωB97M-V also in C-PCM and a vacuum, 6 runs (3 to 20 atoms): 18 to 464 s each on 4 vCPUs (AMD EPYC, Intel Xeon).", "search by a learned potential (OrbMol-v2) plus a model of solvation, 2 runs (3 to 7 atoms): 10 to 22 s each on 4 vCPUs (AMD EPYC).", "relaxation of the lowest candidates by B3LYP-D4 in C-PCM water, in PySCF, 3 runs (3 to 14 atoms): 17 to 174 s each on 4 vCPUs (AMD EPYC).", "vibrations by B3LYP-D4 in C-PCM water, in PySCF, 2 runs (3 to 7 atoms): 7 to 32 s each on 4 vCPUs (AMD EPYC)."]}